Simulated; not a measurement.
{"formula": "SbO2F", "space_group": "Cc", "property": "point defect", "of": {"defect": "O on F's site"}, "method": {"name": "r²SCAN supercell at one k-point, searched from several starting structures in PBEsol, relaxed in VASP, given its energies by single points in our DFT code, corrected for its size, and set against HSE06's band edges", "program": "VASP 6.6.1 for the supercells' structures, with our DFT code for their energies, our DFT code for the band edges and the permittivity, and pydefect 0.10.1 for the correction", "known_error": "This sort of defect wasn't checked systematically, but donors' levels deeper than 0.1 eV were 0.4 eV from measured ones on average, and anion vacancies' 0.6 eV; formation energies were 0.5 eV off for Schottky and Frenkel pairs, nearly all in halides, and a like calculation of neutral oxygen vacancies was 0.8 eV off. All those tests but the oxygen vacancies' had VASP's energies for the supercells, and not our DFT code's. The cells weren't relaxed again in our DFT code, which would usually change the energies only slightly. A capture's relaxation and emission peak are more sensitive to that."}, "notes": ["Charges from +1 to −1 were calculated, in a supercell of 64 atoms whose images lie 10.1 Å apart. There, at one mean-value k-point, away from Γ, VASP relaxed ten defect structures with PBEsol, and then, with r²SCAN, the best at each charge that the defect held. A relaxation stops, often at its first step in the second functional, once it is predicted to gain under 4 meV more in the first or 8 meV in the second, and that gain is counted. One that runs out of steps may have up to 50 meV left. The size correction (after Kumagai and Oba) uses a static permittivity of 8.8 to 14.1 by axis.", "The remaining notes are on the crystal's structure and ground state.", "The gap in r²SCAN is typically 20 to 30% too narrow, by our tests."], "caution": "Some of these results are doubtful; see the notes after them.", "values": {"host_band_gap_eV": 3.23, "stable_charges": null, "transition_levels": [{"charges": "0/-1", "above_valence_band_eV": null, "below_conduction_band_eV": null}], "formation_energy_with_fermi_level_at_valence_band_top_eV": {"0": 1.45, "-1": 2.96}, "formation_energy_with_fermi_level_in_mid_gap_eV": 1.35, "growth_for_these_energies": {"chemical_potentials_from_elements_at_0_K_eV": {"O": -0.31, "F": -2.05}, "in_equilibrium_with": ["the phases into which the crystal would decompose, in its place", "solid Sb₂O₅", "solid SbOF₃ (structure by analogy)", "solid SbF₄ from the Materials Project"]}, "unpaired_electrons": {"0": 1, "-1": 0}, "capture_of_a_carrier": {"charge_before": 0, "captures": "electron", "zero_phonon_line_eV": 1.72, "relaxation_energy_eV": null, "mean_phonon_energy_meV": null, "huang_rhys_factor": null, "classical_barrier_to_nonradiative_capture_eV": null, "emission_peak_if_radiative_eV": null, "emission_width_at_300_K_eV": null}}, "structure": {"cell": {"a": 8.618, "b": 5.17, "c": 5.468, "beta": 124.58}, "sites": [["Sb", "4a", 0, 0.2185, 0], ["O", "4a", 0.0665, 0.0781, 0.7489], ["O", "4a", 0.2403, 0.3804, 0.2622], ["F", "4a", 0.4315, 0.0559, 0.7495]], "relaxed_in": "r²SCAN", "starting_structure": "a calculated one from the Materials Project"}, "ground_state": {"method": "r²SCAN", "program": "our DFT code", "energy_above_hull_meV_per_atom": 24, "magnetic_order": "none"}, "notes_on_the_results": {"notes": ["Aligned by the mean electrostatic potential, HSE06's valence-band top lies 0.92 eV below r²SCAN's, and its conduction-band bottom 0.24 eV above r²SCAN's, whose gap is 2.08 eV with the supercell's settings. These values leave out spin–orbit coupling, which hardly changes the ground state's gap. Unless it is said below, a deep level stays put while those edges move, so its depth changes by that edge's shift.", "The formation energies and levels are from single points in our DFT code with r²SCAN, at the same k-point, on the structures that VASP relaxed: the perfect cell's and the defect's at charges of +1, 0 and −1. The elements' energies are our DFT code's too, as the chemical potentials are. The structures, the spins, the orbitals that decide which states count and the relaxation that follows a capture are VASP's. So are r²SCAN's own gap and band edges above.", "It isn't clear whether one of its orbitals shifts with a band edge from r²SCAN to HSE06, which leaves its donor level unsettled.", "At a charge of −1, it has 2 Sb at 1.95 Å, where F had 2 Sb at 2.09 to 2.12 Å. At a charge of 0, with one unpaired electron and 71% of the atoms' spin on one O, it has 2 Sb at 2.08 Å, where F had 2 Sb at 2.09 to 2.12 Å.", "By these energies the crystal can't form from F₂ and O₂ at 1000 K and 1 bar (−1.09 eV for F and −1.10 eV for O), so, of the growths that its competing phases allow, the one that needs the least of those gases is taken, whether or not it is the best. These energies put the crystal 7 meV per atom above its competing phases of other formulas, which is within the functional's error, so it is taken as level with them, which narrows the chemical potentials' range or fixes them.", "At a charge of 0 the defect can capture an electron from the conduction-band bottom, which frees 1.72 eV. The energy that the atoms then give to phonons is too sensitive to the small forces that were left on the initial structure, so it isn't given, and nor is what follows from it. Any error in HSE06's gap passes into these energies.", "With the Fermi level less than 0.27 eV below the conduction-band bottom its energy is below zero, so it would form until it had pushed the Fermi level back.", "Only the nearest neighbours are listed, so longer bonds may be left out. HSE06 often makes so wide a gap too narrow, by a few tenths of an eV or, in the widest, by over 2 eV, so levels may lie further from one edge or both than is given, and one just inside the true gap may be missed. The edges' error also passes into the formation energies of charged states, and of those with a shallow or localised carrier.", "At a charge of +1 this O may be lower if it bonds to a chalcogen atom of the host's, which the search didn't try at that charge. So the values that this is likeliest to change aren't given, and the others are for the structures that were found.", "The remaining notes are on the crystal's structure and ground state.", "The crystal lies 24 meV per atom above another structure of this formula, one from our own calculations in space group P2_1/c, whose strongest bonds, judged by their lengths, form layers."]}, "run_times": {"this_property": ["Our DFT code, r²SCAN single point, 5 runs: from 8 s (8 atoms, 100 k-points) to 85 s (64 atoms, 1 k-point, spin-polarised, charged cell) on 4 vCPUs (Intel Xeon), summing to 3.4 min.", "Our DFT code, HSE06 single point with band energies (8 atoms, 100 k-points, bands at 2 k-points): 24 s on 16 vCPUs (Intel Xeon).", "Our DFT code, r²SCAN single point with band energies (8 atoms, 196 k-points, bands at 4 k-points): 11 s on 4 vCPUs (Intel Xeon).", "Our DFT code, r²SCAN DFPT Γ-point phonons, permittivity and Born charges with their ground state (8 atoms, 144 k-points, further k-points of its own for the field's response): 36 s on 16 vCPUs (Intel Xeon).", "pydefect, finite-size charge corrections, 12 runs: 1 to 4 s each on 4 vCPUs (AMD EPYC), summing to 25 s.", "Its runs, timed or not, include those on the perfect crystal, and any on an element, but not those behind its hull of competing phases."]}}